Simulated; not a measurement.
{"formula": "LaIr2SnP", "space_group": "P4/nmm", "property": "band gap", "method": {"name": "HSE06, without phonons or spin–orbit coupling, but for the values that name the coupling", "program": "dft", "known_error": "In our tests HSE06 closed several narrow gaps, of up to 0.3 eV, and an optical one of 0.75 eV. A zero can also be false where the real crystal has a lower symmetry."}, "structure": {"origin_choice": 2, "cell": {"a": 4.403, "c": 10.144}, "sites": [["La", "2c", 0.25, 0.25, 0.275], ["Ir", "2a", 0.75, 0.25, 0], ["Ir", "2c", 0.25, 0.25, 0.593], ["Sn", "2c", 0.25, 0.25, 0.8584], ["P", "2b", 0.75, 0.25, 0.5]], "relaxed_in": "r²SCAN", "starting_structure": "a calculated one from the Open Quantum Materials Database"}, "values": {"band_gap_eV": 0.0, "band_gap_with_spin_orbit_eV": 0.0}, "ground_state": {"method": "r²SCAN", "program": "dft", "energy_above_hull_meV_per_atom": 8, "band_gap_eV": 0.0, "band_gap_with_spin_orbit_eV": 0.0, "magnetic_order": "none"}, "notes_on_the_results": {"notes": ["When HSE06 is made self-consistent with spin–orbit coupling, there is still no gap."]}, "run_times": {"this_property": ["HSE06 single point with band energies (10 atoms, 72 k-points, bands at 7 k-points): 24 s on 16 vCPUs (AMD EPYC).", "r²SCAN+SOC single point with band energies (10 atoms, 128 k-points, with a search for the band edges over many further k-points): 23 s on 16 vCPUs (AMD EPYC).", "HSE06+SOC single point with band energies (10 atoms, 72 k-points, bands at 3 k-points): 2.3 min on 32 vCPUs (AMD EPYC).", "Together these used 85 vCPU-minutes."]}}